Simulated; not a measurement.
{"formula": "Cs2TlPu3O12", "space_group": "C2/m", "property": "magnetic ground state among collinear orders", "method": {"name": "r²SCAN+U (U = 1 eV on Pu)", "program": "dft", "known_error": "Our tests don't give its error for the magnetic order of a compound of Np or Pu, and it can choose the wrong order, or give one to a crystal that really has none."}, "notes": ["The moments are spins alone, and a site's is that within a sphere whose radius is about 0.4 of its atom's shortest bond.", "A label such as Pu2 counts that element's sites, in the structure's order.", "The values with spin–orbit coupling rest on a further run, with no atom moved and the spins started along c. All the others leave it out. A small change in an actinide's spin doesn't show that the coupling matters little.", "The moments on plutonium are the spins alone, without the orbital moment, which opposes the spin and is usually as large or larger. The real moments on plutonium, and their order, may be quite different, or they may vanish.", "With a U, an order of the f orbitals can distort a crystal far more than it really does."], "caution": "Some of these results are doubtful; see the notes after them.", "structure": {"cell": {"a": 12.531, "b": 7.957, "c": 7.736, "beta": 122.46}, "sites": [["Cs", "4i", 0.367, 0, 0.6133], ["Tl", "2a", 0, 0, 0], ["Pu", "2c", 0, 0, 0.5], ["Pu", "4e", 0.25, 0.25, 0], ["O", "4i", 0.0724, 0, 0.3003], ["O", "4i", 0.2313, 0, 0.0889], ["O", "8j", 0.1111, 0.311, 0.9957], ["O", "8j", 0.1231, 0.1713, 0.6577]], "relaxed_in": "r²SCAN+U (U = 1 eV on Pu)", "starting_structure": "a calculated one from the Alexandria database"}, "values": {"magnetic_order": "ferromagnetic", "kind_of_order_is_decided_in_this_method": false, "net_moment_μB_per_formula_unit": 5.0, "magnetisation_T": 0.18, "site_moments_μB": {"Pu2": 1.71, "Pu1": 1.19, "O2": -0.09, "O4": -0.08, "O1": -0.05, "O3": -0.1}, "with_spin_orbit": {"sizes_of_spin_moments_μB": {"Pu": {"from": 1.07, "to": 1.54}}, "net_spin_moment_μB_per_formula_unit": 4.64}, "without_it_on_the_same_k_points": {"sizes_of_spin_moments_μB": {"Pu": {"from": 1.19, "to": 1.71}}, "net_spin_moment_μB_per_formula_unit": 5.0}, "list_of_orders": [{"order": "spins opposed in none of the Pu1–Pu2 pairs at 3.97 Å, none of the Pu2–Pu2 pairs at 3.98 Å and all at 6.27 Å", "energy_meV_per_magnetic_atom": -0.5}, {"order": "parallel spins", "energy_meV_per_magnetic_atom": 0}, {"order": "spins opposed in half of the Pu1–Pu2 pairs at 3.97 Å, none of the Pu2–Pu2 pairs at 3.98 Å and all at 6.27 Å", "energy_meV_per_magnetic_atom": 2.1}, {"order": "spins opposed in all of the Pu1–Pu2 pairs at 3.97 Å, none of the Pu2–Pu2 pairs at 3.98 Å and all at 6.27 Å", "energy_meV_per_magnetic_atom": 4.6}]}, "ground_state": {"method": "r²SCAN+U", "program": "dft", "energy_above_hull_meV_per_atom": 44}, "notes_on_the_results": {"notes": ["By their coarse meshes of k-points, the list's energies can be several meV off.", "The crystal's relaxation moved far from the starting structure.", "The crystal's relaxation began in space group R-3m with 18 atoms in the primitive cell, and didn't keep that symmetry.", "The magnetic order is undecided, since the lowest states are too close to rank with confidence. One of them has opposed spins and no net moment, and the values are for another.", "This is the lowest state found from 12 collinear starts. The list's distances and energies, per Pu, are from rougher runs with fewer k-points, on the structure relaxed from parallel spins. With the full k-points, and relaxed only where that promised a gain, the best other state lies within 0.1 meV per Pu of it. The gap depends on the order: in r²SCAN+U and on the same k-points, another state, with opposed spins and no net moment, has a gap that is 0.19 eV wider. The list leaves out further states, from +2.4 up.", "The electrons with a U may settle in several states, and this is the lowest that a search found in this cell. The orbitals with a U have less symmetry than the starting structure, and the atoms were free to follow."]}}